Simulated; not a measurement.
{"formula": "Pd4Au3In", "space_group": "I4/mmm", "property": "electric field gradients and quadrupole couplings", "method": {"name": "r²SCAN", "program": "our DFT code", "known_error": "These runs use's own PAW data, which differ from the ground state's."}, "notes": ["The gradients are for atoms at rest. Vzz is the tensor's principal value of largest size. A coupling is the size of eQVzz/h, for the isotope's tabulated quadrupole moment Q (Stone, IAEA, INDC(NDS)-0833, 2021). A site's number counts its element's sites in the structure's order.", "Spin–orbit coupling is left out, which can move the gradients at and beside Au and In. In our tests it moved some heavy elements' by next to nothing, and Bi's in Bi₂Se₃ by over half."], "caution": "Some of these results are doubtful; see the notes after them.", "structure": {"cell": {"a": 4.227, "c": 14.701}, "sites": [["Pd", "8g", 0, 0.5, 0.1237], ["Au", "2a", 0, 0, 0], ["Au", "4e", 0, 0, 0.2491], ["In", "2b", 0, 0, 0.5]], "relaxed_in": "r²SCAN", "starting_structure": "a calculated one from the Alexandria database"}, "values": {"sites": {"Pd": {"Vzz_1e21_V_per_m2": -3.35, "asymmetry": 0.21, "isotope": "105Pd", "quadrupole_coupling_size_MHz": 53.4, "highest_NQR_line_MHz": 15.9}, "Au1": {"Vzz_1e21_V_per_m2": -7.62, "asymmetry": 0.0, "Vzz_axis": "along c", "isotope": "197Au", "quadrupole_coupling_size_MHz": 101, "highest_NQR_line_MHz": 50.4}, "Au2": {"Vzz_1e21_V_per_m2": 0.86, "asymmetry": 0.0, "Vzz_axis": "along c", "isotope": "197Au", "quadrupole_coupling_size_MHz": 11.4, "highest_NQR_line_MHz": 5.71}, "In": {"Vzz_1e21_V_per_m2": -3.38, "asymmetry": 0.0, "isotope": "115In", "quadrupole_coupling_size_MHz": 63.1, "highest_NQR_line_MHz": 10.5}}}, "ground_state": {"method": "r²SCAN", "program": "our DFT code", "energy_above_hull_meV_per_atom": 0, "magnetic_order": "none"}, "notes_on_the_results": {"notes": ["By Löwdin's projections in our DFT code, Au1's d orbitals hold 9.68 electrons, and dxy + dx²−y² − (dxz + dyz)/2 − dz² is −0.03, with z along the axis of Vzz; Au2's d orbitals hold 9.75 electrons, and dxy + dx²−y² − (dxz + dyz)/2 − dz² is +0.01, with z along the axis of Vzz. These counts move charge from anions to cations, so they compare only between sites with like neighbours, and to about 0.03 electron. A positive imbalance makes Vzz more positive, but uneven p orbitals, which aren't counted, often outweigh it.", "The gradient at Pd is what is left of large parts that cancel. In our repeats of gradients over 0.3 × 10²¹ V/m² that passed our other checks, our DFT code's and VASP's sizes differed by over a quarter at 3 of 36 sites of Pd.", "The gradient at Au1 and Au2 is less sure than the known error says. Those of linear gold(I) were 11 to 38% too small, and those of square-planar gold(III) up to 1.9 mm/s off, most of all where the measured one is near zero.", "At Pd and In, a coarser mesh of k-points may change the gradient by up to a quarter, or by 0.04 × 10²¹ V/m² where it is small."]}, "run_times": {"this_property": ["Our DFT code, r²SCAN single point with electric field gradients (8 atoms, 3,087 k-points): 72 s on 4 vCPUs (Intel Xeon).", "Our DFT code, r²SCAN single point with electric field gradients on a coarser k-mesh as a check (8 atoms, 1,728 k-points): 47 s on 4 vCPUs (Intel Xeon).", "Our DFT code, r²SCAN single point (8 atoms, 800 k-points): 24 s on 4 vCPUs (AMD EPYC).", "Together these used 9.5 vCPU-minutes."]}}